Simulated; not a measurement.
{"formula": "HgIn2S4", "space_group": "Fd-3m", "property": "a U for most anions' p and metals' d shells, and the gap", "method": {"name": "ACBN0, starting from the crystal as relaxed in r²SCAN", "program": "Octopus 16.4; Quantum ESPRESSO 7.5", "run_in": "PBEsol+U by ACBN0", "as_run": ["Octopus calculated a U, less its J, for each shell below, from its own orbitals and occupations by ACBN0, self-consistently in PBEsol, without spin or spin–orbit coupling and with no atom moved."], "by_quantity": ["band gap: PBEsol with ACBN0's U's"], "in_general": "ACBN0 gives most anions' p shells and most metals' filled or filling d shells a U, from their Hartree–Fock energy, self-consistently in PBEsol without spin–orbit coupling. Its orbitals aren't orthogonalised, which can change gaps by 1 eV. A magnet starts from its ground state's order, and its orbitals' states aren't searched. On 67 crystals, four magnetic, our tests missed measured gaps by 0.5 eV on average, and by up to 2.4. Octopus calculates the U's and the bands, and Quantum ESPRESSO checks the gap with the same U's. Our own scripts read the gaps from them."}, "notes": ["Octopus calculated a U, less its J, for each shell below, from its own orbitals and occupations by ACBN0, self-consistently in PBEsol, without spin or spin–orbit coupling and with no atom moved.", "Hubbard U: Hg 5d 6.61, In 4d 16.00 and S 3p 4.27 eV. No other shell gets one. A state counts towards a U by its share on that shell, so the U is smaller, often by half, where the shell's band mixes with another.", "The band edges were sought on the k-mesh, and at the ground state's own edges and nearest valleys."], "values": {"band_gap_by_ACBN0_in_eV": 1.53, "mean_U_of_the_most_electronegative_anion's_p_shell_by_ACBN0_in_eV": 4.3}, "structure": {"origin_choice": 2, "cell": {"a": 10.943}, "sites": [["Hg", "8a", 0.125, 0.125, 0.125], ["In", "16d", 0.5, 0.5, 0.5], ["S", "32e", 0.2601, 0.2601, 0.2601]], "relaxed_in": "r²SCAN", "starting_structure": "a measured one from the Crystallography Open Database"}, "notes_on_the_results": {"notes": ["Band gap: those U's give 1.53 eV (Quantum ESPRESSO, which checks it, gives 1.55 eV). It is indirect, and the least direct one is 1.78 eV. In plain PBEsol, on the same structure, the gap is 0.33 eV."]}, "run_times": {"this_calculation": ["Octopus, PBEsol ACBN0 self-consistent DFT+U ground state with a second run without U (14 atoms, 2×2×2 k-mesh, 46×46×46 real-space grid): 35 min on 16 vCPUs (AMD EPYC)."]}}